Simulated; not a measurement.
{"step": "CHNH* → CNH* + H*", "face": "Ti₅Si₃(0001)", "about": "Part of a network of reactions for the thermal atomic layer deposition of Ti5Si3 on itself. The slab was cut from the crystal at rev-vdW-DF2's lattice (a = 7.444, c = 5.105 Å), and is 7.7 Å thick, with its lowest 53% of atoms held and Si and Ti outermost. In rev-vdW-DF2 it had the lowest surface energy of 13 endings of 3 low-index faces that aren't polar, each in its smallest cell, at chemical potentials midway between those of the film's equilibria with its two neighbouring solids. It's a magnet in rev-vdW-DF2, with up to 0.3 μB on an atom, and the learned potentials that proposed its structures take no spin. In rev-vdW-DF2's tests of this slab with Cl, CO and an adatom, a finer k-mesh than the energies' moved an energy of adsorption by up to 0.005 eV (0.2%), and more held layers by 0.08 eV (3.8%), where the percentages are of those energies' mean size. The moments lie in the slab's held underside, and the calculated crystal has none. They vary by a few μB a cell with the method and the k-mesh, at little cost in energy. r²SCAN+rVV10 would make the clean slab a stronger magnet, and 10 meV an atom lower than without spin, but that state isn't used.", "method": "Plane-wave PAW DFT in our DFT code. rev-vdW-DF2 made the structures and vibrations, from starts that learned potentials proposed, and r²SCAN+rVV10, optB88-vdW and RPBE are single points on those structures. optB88-vdW is close kin to rev-vdW-DF2, so their agreement shows little, and RPBE has no dispersion, so it binds large fragments too weakly. A star marks what is adsorbed. Each fragment is alone in its cell on a clean face, where a film that grows is crowded and rough. Energies are electronic, with no zero-point energy unless they say so. The slab is Ti54Si36, with its lowest 48 atoms held, in a cell of 1.44 nm² by 22.5 Å, with a dipole correction. Its k-mesh is 2×2 shifted for structures and 3×3 shifted for energies, which are extrapolated from a Gaussian smearing of 0.2 eV. Each energy had a search for lower electronic states. rev-vdW-DF2's also tested for a magnet, and the other methods have spin only where it found one. Wavenumbers are with the slab held still, so by the reduced mass the stretch of a bond to one of its atoms is too low, by up to about half where that atom is much the lighter. Reactants and products are each at their lowest found, and apart, from runs that aren't among those timed here. Atoms count as bonded within 1.22 times the sum of their covalent radii plus 0.1 Å, and hollows of different stacking aren't told apart.", "search": "The learned potential PET-MAD began 18 scans and 40 guesses with the bonds half made, and refined the lowest, which it also tried at 24 other places. Another learned potential climbed from 32 copies of the lowest tops. DFT tried 1 of the lowest paths, and a lower one may exist. Moves between sites and conformers are taken to be faster than the step. One calculator jumped between all these structures, which is the likely cause of any warning on its trajectory's energy.", "known_errors": ["Against 15 barriers of small molecules on Ru, Rh, Ir and NiAl, derived from measurements (three are those of functionals that match molecular beams, one of them RPBE), the mean absolute error was 0.41 eV (46% of the mean size) in rev-vdW-DF2, 0.50 (55%) in r²SCAN+rVV10, 0.35 (39%) in optB88-vdW and 0.16 (18%) in RPBE. On average rev-vdW-DF2 put the 7 from the gas 0.56 eV (77%) too low, the 5 splittings on the surface 0.29 eV (31%) too low and the 3 recombinations 0.28 eV (22%) too high. In rev-vdW-DF2, 29 differences between them of over 0.2 eV (0.87 on average) were 58% off, and 86% had the right sign. So rev-vdW-DF2 missed our pass mark (0.2 eV and 25%, with differences under 50% off and 85% right in sign). RPBE met it. Trends between faces are barely tested. No measured case had a halogen, a precursor or a large ligand, or was on Mo or a silicide.", "A random 162 steps were searched again on PET-MAD alone, about three times as hard and from another seed. In rev-vdW-DF2 its top was over 0.1 eV lower (about 14% of a typical barrier) in 24, and that much higher in 11. Only 10 of the lower ones were converged saddles that lead to the products, and those were at most 0.5 eV lower.", "As a test of the program alone, VASP made r²SCAN+rVV10 single points on the same structures for 1099 steps of smaller fragments without spin. Its barriers differed from our DFT code's by a mean 0.004 eV (0.6% of their mean size), and by at most 0.03."], "outcome": "The top is a saddle that was converged on DFT's forces, with a negative curvature along its mode. DFT relaxations from its two sides gave the structures before and after it. Those could stop at 0.05 eV/Å, so either may be a shelf and no true minimum.", "top_above_the_reactants_eV": {"rev-vdW-DF2": 1.1, "r²SCAN+rVV10": 1.14, "optB88-vdW": 1.14, "RPBE": 1.11, "range": "0.04 eV, 4% of their mean size (0.04 eV without RPBE)"}, "reaction_energy_eV": {"rev-vdW-DF2": -0.89, "r²SCAN+rVV10": -0.93, "optB88-vdW": -0.82, "RPBE": -0.4, "range": "0.53 eV, 70% of their mean size (0.11 eV without RPBE)", "signs": "agree"}, "rates": {"about": "By transition-state theory, at kT/h over the highest in free energy of the top and the two sides, with no tunnelling, diffusion or count of equivalent paths. Where two fragments meet, a constant is per site, and is to be multiplied by both coverages. The adsorbate's atoms vibrate harmonically on a rigid slab, with imaginary modes and those under 50 cm⁻¹ raised to that, which understates the entropy of what is loosely bound.", "°C": [200, 300, 400], "forward": {"rev-vdW-DF2_zero_point_change_to_the_top_eV": -0.17, "rev-vdW-DF2_prefactor_over_the_top_at_300_°C_per_s": "1.5e+13", "log10_rate_constant_per_s": {"rev-vdW-DF2": [3.3, 5.1, 6.3], "r²SCAN+rVV10": [2.8, 4.6, 6.0], "optB88-vdW": [2.7, 4.6, 6.0], "RPBE": [3.1, 5.0, 6.3], "range": [0.6, 0.5, 0.3], "range_without_RPBE": [0.6, 0.5, 0.3]}}, "backward": {"rev-vdW-DF2_zero_point_change_to_the_top_eV": 0.02, "rev-vdW-DF2_prefactor_over_the_top_at_300_°C_per_s": "1.8e+13", "log10_rate_constant_per_s": {"rev-vdW-DF2": [-8.1, -4.3, -1.7], "r²SCAN+rVV10": [-9.1, -5.1, -2.4], "optB88-vdW": [-7.9, -4.2, -1.5], "RPBE": [-3.0, -0.1, 1.9], "range": [6.1, 5.0, 4.3], "range_without_RPBE": [1.2, 0.9, 0.9]}}}, "in_rev-vdW-DF2": {"apart": {"CHNH*": "C to 1 Si and 2 Ti; N to 3 Ti", "CNH*": "C to 6 Ti; N to 3 Ti; H to 1 Ti", "H*": "H to 3 Ti"}, "along_the_path": {"before": {"eV_against_the_top_on_the_structures_mesh": -0.84, "parting_C1–H2_Å": 1.11, "bonded": "C to 3 Ti; N to 1 Si and 2 Ti"}, "top": {"eV_against_the_top_on_the_structures_mesh": 0.0, "parting_C1–H2_Å": 1.47, "bonded": "C to 3 Ti; H to 1 Si and 1 Ti; N to 2 Ti"}, "after": {"eV_against_the_top_on_the_structures_mesh": -0.12, "parting_C1–H2_Å": 2.04, "bonded": "C to 3 Ti; H to 1 Si and 1 Ti; N to 2 Ti"}}, "at_the_top": {"bonds_to_the_slab_Å": {"C1–Ti(s)": [1.95, 2.21, 2.33], "H2–Ti(s)": [1.88], "H2–Si(s)": [1.89], "N3–Ti(s)": [2.19, 2.22]}, "own_bonds_Å": {"C1–N3": 1.33, "N3–H4": 1.02}, "bader_charge_e": -1.45, "bader_charges_e": {"C1": -0.31, "H2": -0.21, "N3": -1.33, "H4": 0.4}, "work_function_eV": {"clean": 4.54, "with_it": 4.33}, "d_band_centre_of_the_bonded_atoms_when_clean_eV": 0.95, "moment_of_the_cell_μB": {"clean": 2.07, "with_it": 2.22}, "largest_move_of_a_slab_atom_Å": 0.3, "wavenumbers_cm-1": "729i 225 255 417 437 448 624 720 1039 1326 1340 3353", "structure_Å": "C1 0.00 0.00 1.05; H2 -1.31 -0.66 0.99; N3 -0.11 1.28 1.43; H4 -0.08 1.59 2.40; Ti(s) -0.09 -1.52 -0.15; Ti(s) -1.60 1.18 -0.17; Ti(s) 1.41 1.17 -0.19; Si(s) -2.69 -1.26 -0.15"}}, "doubts": ["Some of these results are doubtful; see the notes after them."], "notes_on_the_results": {"doubts": ["CHNH* has no spin in r²SCAN+rVV10, which would make the slab a stronger magnet. Its energy includes rev-vdW-DF2's change with spin less the clean slab's, of -0.01 eV.", "CHNH* had the program's warning on its electronic state: unconfirmed state.", "CNH* has no spin in r²SCAN+rVV10, which would make the slab a stronger magnet. Its energy includes rev-vdW-DF2's change with spin less the clean slab's, of -0.02 eV.", "CNH* had the program's warning on its electronic state: unconfirmed state.", "CNH* has an atom of C sunk below the slab's outer ones, and lies 0.29 eV in rev-vdW-DF2 under its lowest pose without that. Sites under a face weren't sought, so another face's or fragment's may have been missed.", "H* has no spin in r²SCAN+rVV10, which would make the slab a stronger magnet. Its energy includes rev-vdW-DF2's change with spin less the clean slab's, of -0.03 eV.", "H* had the program's warning on its electronic state: changed order, unconfirmed state.", "The top has no spin in r²SCAN+rVV10, which would make the slab a stronger magnet. Its energy includes rev-vdW-DF2's change with spin less the clean slab's, of -0.02 eV.", "The top had the program's warning on its electronic state: unconfirmed state."]}, "run_times": ["a search for a fragment's poses with the learned potential PET-MAD (94 atoms): 299 s on 16 vCPUs (Intel Xeon).", "a search for a step's saddles with the learned potential PET-MAD (94 atoms): 1,070 s on 16 vCPUs (Intel Xeon).", "rev-vdW-DF2 search for a saddle and its ends in our DFT code, with the learned potential PET-MAD choosing the steps (94 atoms): 2,101 s on 16 vCPUs (Intel Xeon).", "rev-vdW-DF2 relaxation of a slab in our DFT code (90 atoms): 360 s on 16 vCPUs (AMD EPYC).", "rev-vdW-DF2 single point on a slab in our DFT code, with a search for lower electronic states, 5 runs (90 to 94 atoms): 66 to 2,087 s each on 16 vCPUs (AMD EPYC, Intel Xeon).", "r²SCAN+rVV10 single point on a slab in our DFT code, with a search for lower electronic states, 2 runs (90 to 94 atoms): 187 to 211 s each on 16 vCPUs (AMD EPYC).", "optB88-vdW single point on a slab in our DFT code, with a search for lower electronic states, 2 runs (90 to 94 atoms): 1,508 to 1,603 s each on 16 vCPUs (Intel Xeon).", "RPBE single point on a slab in our DFT code, with a search for lower electronic states, 2 runs (90 to 94 atoms): 799 to 1,958 s each on 16 vCPUs (AMD EPYC).", "searches for saddles and their ends with a learned potential, and not DFT (94 atoms): 27 s on one shared H100.", "rev-vdW-DF2 force constants of an adsorbate by finite differences in our DFT code (94 atoms): 1,490 s on 16 vCPUs (AMD EPYC)."]}